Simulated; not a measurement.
{"formula": "CoCrRuO6", "space_group": "P4_2nm", "property": "orbital make-up of the electronic states", "method": {"name": "r²SCAN+U (U = 2.3 eV on Co and 1 eV on Cr), with Löwdin's projections of the states", "program": "our DFT code", "known_error": "In our tests on eleven compounds of Cr to Ni, VASP's U, which acts on other orbitals than our DFT code's, gave the d states 1 to 9 points more of the valence edge, in one made the lowest empty state another band's, and moved the d states' centre up by up to 0.4 eV and the anion's p down by up to 0.6 in the five where those were compared, while another choice of orbitals often changes a share by 10 to 60% of itself."}, "notes": ["Our DFT code projects the states on free atoms' orbitals, made orthogonal by Löwdin's method, and our own script averages over energy, so counts and shares are approximate.", "A shell's centre is the mean energy of the middle 80% of its filled states, over all its element's atoms, and its marks are the means around their 10% and 90% points. Its count includes its share of the bonds, so a formally empty shell has one too.", "What a shell has below the lowest energy that is counted, as in the 2s bands of N, O and F, is left out, so its count can be short.", "Energies are from the Fermi level, and states are counted down to −12 eV. A shell may have gaps between its marks, so its centre is a mean and needn't be a level. Weight in a distant band can pull a mark far out, and the centre too.", "The U lowers the filled states of the shell that it acts on and raises the empty ones, so these figures depend on its size.", "Densities of states are of both spins, and are converged to about 5%, except beside narrow peaks and in dips. Those at the Fermi level are averaged over about 0.1 eV, so beside a steep edge they take in its tail.", "The rest of the states lies in shells that aren't named, such as most elements' outer s, or in no orbital, as between the atoms. Most metals' empty p shells aren't projected on, so their neighbours' counts and shares take in part of that weight.", "The remaining notes are on the crystal's structure and ground state.", "r²SCAN+U can choose the wrong magnetic order, or give one to a crystal that really has none."], "caution": "The crystal's structure or ground state is in some doubt; see the notes after the results.", "values": {"filled_shells": {"Co 3d": {"electrons_per_atom": 7.1, "centre_eV": -2.97, "lower_mark_eV": -5.9, "upper_mark_eV": -1.2}, "Cr 3d": {"electrons_per_atom": 4.0, "centre_eV": -3.26, "lower_mark_eV": -6.6, "upper_mark_eV": -0.7}, "Ru 4d": {"electrons_per_atom": 5.7, "centre_eV": -4.04, "lower_mark_eV": -7.2, "upper_mark_eV": -0.4}, "O 2p": {"electrons_per_atom": 4.8, "centre_eV": -4.13, "lower_mark_eV": -6.8, "upper_mark_eV": -1.3}}, "states_at_the_fermi_level_per_eV_per_atom": 0.16, "mean_states_per_eV_per_atom_in_ranges_from_the_fermi_level": {"−1.5 to 0 eV": 0.55, "−0.3 to 0 eV": 0.43, "0 to 0.3 eV": 0.23, "0 to 1.5 eV": 0.3}, "shares_at_the_fermi_level_percent": {"O 2p": 41, "Ru 4d": 34, "Cr 3d": 17, "Co 3d": 5, "the rest": 2}, "states_at_the_fermi_level_per_eV_per_atom_of_its_element": {"Co 3d": 0.078, "Cr 3d": 0.24, "Ru 4d": 0.49, "O 2p": 0.096}}, "structure": {"cell": {"a": 4.403, "c": 8.853}, "sites": [["Co", "2a", 0, 0, 0], ["Cr", "2a", 0, 0, 0.3336], ["Ru", "2a", 0, 0, 0.6655], ["O", "4c", 0.1961, 0.1961, 0.8365], ["O", "4c", 0.1969, 0.1969, 0.1645], ["O", "4c", 0.199, 0.199, 0.4972]], "relaxed_in": "r²SCAN+U (U = 2.3 eV on Co and 1 eV on Cr)", "starting_structure": "a calculated one from the Alexandria database"}, "ground_state": {"method": "r²SCAN+U", "program": "our DFT code", "energy_above_hull_meV_per_atom": 53, "magnetic_order": "ferromagnetic", "kind_of_order_is_decided_in_this_method": false}, "notes_on_the_results": {"notes": ["Within 1.5 eV of the Fermi level the density of states, per eV and atom and averaged over about 0.1 eV, is highest (0.84) at −1.25 eV. Unaveraged, it is under 0.002, as in a gap or a very light band, from about +0.97 to +1.38 eV.", "The remaining notes are on the crystal's structure and ground state.", "The magnetic order is undecided, since the lowest states are too close to rank with confidence.", "The electrons with a U may settle in several states, and this is the lowest that a search found in this cell.", "The crystal comes out as a metal with its U, which suits insulators: a U favours moments, and an order of charges or orbitals that would open a gap can be missed.", "The ground state leaves out spin–orbit coupling, which is strong on Ru, and can change or remove the moments, and with them the order and any gap."]}, "run_times": {"this_property": ["Our DFT code, r²SCAN+U single point with density of states (18 atoms, 256 k-points, 1,800-point k-mesh for the density of states, spin-polarised): 2.4 min on 16 vCPUs (Intel Xeon)."]}}